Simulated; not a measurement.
{"formula": "Sb2S3", "space_group": "P-1", "property": "point defect", "of": {"defect": "F on S's site", "site": ["S", "2i", 0.0593, 0.0904, 0.3766]}, "method": {"name": "r²SCAN+rVV10 supercell at one k-point, searched from several starting structures in PBEsol, corrected for its size, and set against HSE06's band edges", "program": "VASP 6.6.1, with our DFT code for the band edges and the permittivity, and pydefect 0.10.1 for the correction"}, "notes": ["The remaining notes are on the crystal's structure and ground state.", "The gap in r²SCAN+rVV10 is typically 20 to 30% too narrow, by our tests."], "caution": "Some of these results are doubtful; see the notes after them.", "structure": {"cell": {"a": 6.211, "b": 8.804, "c": 10.501, "alpha": 100.19, "beta": 97.85, "gamma": 89.09}, "sites": [["Sb", "2i", 0.0624, 0.1378, 0.1507], ["Sb", "2i", 0.1632, 0.8184, 0.3454], ["Sb", "2i", 0.42, 0.6965, 0.6632], ["Sb", "2i", 0.3882, 0.3664, 0.8343], ["S", "2i", 0.0593, 0.0904, 0.3766], ["S", "2i", 0.0383, 0.27, 0.8752], ["S", "2i", 0.2321, 0.394, 0.2366], ["S", "2i", 0.2777, 0.4308, 0.6141], ["S", "2i", 0.3106, 0.7678, 0.8841], ["S", "2i", 0.4879, 0.892, 0.2608]], "relaxed_in": "r²SCAN+rVV10", "starting_structure": "a guess, made by putting other elements into another crystal's structure, and relaxing or resizing it with learned potentials"}, "values": {"host_band_gap_eV": 2.44, "stable_charges": [1, 0, -1], "transition_levels": [{"charges": "+1/0", "above_valence_band_eV": 1.41, "below_conduction_band_eV": 1.03, "kind": "electron localised at the defect"}, {"charges": "0/-1", "above_valence_band_eV": 1.6, "below_conduction_band_eV": 0.84}], "formation_energy_with_fermi_level_at_valence_band_top_eV": {"+1": -0.47, "0": 0.94, "-1": 2.54}, "formation_energy_with_fermi_level_in_mid_gap_eV": 0.75, "growth_for_these_energies": {"favours_the_defect": "most", "chemical_potentials_from_elements_at_0_K_eV": {"F": -3.34, "S": -0.44}, "in_equilibrium_with": ["solid SbF₃ from the Materials Project", "solid SbS (structure by analogy)"]}, "unpaired_electrons": {"+1": 0, "0": 1, "-1": 0}, "capture_of_a_carrier": {"charge_before": 0, "captures": "hole", "zero_phonon_line_eV": 1.41, "relaxation_energy_eV": 0.75, "mean_phonon_energy_meV": 14, "huang_rhys_factor": 52.6, "classical_barrier_to_nonradiative_capture_eV": 0.15, "emission_peak_if_radiative_eV": 0.66, "emission_width_at_300_K_eV": 0.47}}, "ground_state": {"method": "r²SCAN+rVV10", "program": "our DFT code", "energy_above_hull_meV_per_atom": 39, "magnetic_order": "none"}, "notes_on_the_results": {"notes": ["Charges from +1 to −1 were calculated, in a supercell of 60 atoms whose images lie 10.9 Å apart. There, at one mean-value k-point, away from Γ, VASP relaxed 14 defect structures with PBEsol, and then, with r²SCAN+rVV10, the best at each charge that the defect held. A relaxation stops, often at its first step in the second functional, once it is predicted to gain under 4 meV more in the first or 8 meV in the second, and that gain is counted. One that runs out of steps may have up to 50 meV left. The size correction (after Kumagai and Oba) uses a static permittivity of 8.0 to 12.2 by axis. Of three sites it is on the one that is lowest at a charge of +1, by 0.11 and 0.21 eV in PBEsol. Its other charges were started only there, and on another site its levels may differ. Of the six sites that S has, only three were calculated.", "Aligned by the mean electrostatic potential, HSE06's valence-band top lies 0.32 eV below r²SCAN+rVV10's, and its conduction-band bottom 0.18 eV above r²SCAN+rVV10's, whose gap is 1.94 eV with the supercell's settings. These values leave out spin–orbit coupling, which narrows the ground state's gap by 0.03 eV. Unless it is said below, a deep level stays put while those edges move, so its depth changes by that edge's shift.", "At the level (+1/0) the electron is localised on a single Sb (one with 1 F and 2 S neighbours). Its energy is taken from the orbital that it fills, in the distorted cell with that orbital empty, since r²SCAN would spread it out, and moves with the conduction-band bottom from r²SCAN to HSE06.", "At a charge of +1, it has 2 Sb at 2.02 to 2.57 Å, where S had 2 Sb at 2.45 to 2.48 Å, and lies 0.8 Å off the site. At a charge of −1, it has 3 Sb at 2.39 to 2.52 Å, where S had 2 Sb at 2.45 to 2.48 Å (of which 1 Sb is now 3.32 Å away), and lies 1.3 Å off the site, and one Sb atom has moved 1.1 Å towards the defect's site. At a charge of 0 the defect has the localised electron. 52% of its orbital is on one Sb, with 10% on one S nearby. The Sb's bond to F, of 2.02 Å, lengthens by 0.96 Å, and its 2 bonds to S, of 2.44 Å, lengthen by 0.02 Å. The Sb moves 0.68 Å relative to those neighbours. A bond breaks between one S and one Sb, which part from 2.72 to 3.31 Å. A bond breaks between one F and one Sb, which part from 2.02 to 2.97 Å.", "At a charge of 0 the defect can capture a hole from the valence-band top, which frees 1.41 eV. The atoms then move, by 10.9 amu^½ Å in mass-weighted distance, and give 0.75 eV to phonons, so the emission peaks at 0.66 eV. Of that relaxation, 0.10 eV is the correction for the cell's size, mostly for the ions' polarisation beyond it. The motion and its forces are only those within the cell. By the forces that set off that motion, the phonons' mean energy is 14 meV, and so the Huang–Rhys factor is 53. That makes the band 0.24 eV wide at half its height in the cold, and 0.47 eV at 300 K. The two states' parabolas cross 0.15 eV up, which is the classical barrier to capture without light. Any error in HSE06's gap passes into these energies. Stiff modes rule the phonons' mean energy, so the Huang–Rhys factor is a lower bound. In our tests in GaN, this method's emission peaks were 0.15 to 0.9 eV too low.", "F₂ is taken as no richer than at 1000 K and 1 bar, and all else is at 0 K. With the Fermi level less than 0.47 eV above the valence-band top its energy is below zero, so it would form until it had pushed the Fermi level back.", "The charge 0 is stable by only 0.10 eV, which is within this method's error, so it may not be stable at all. Only the nearest neighbours are listed, so longer bonds may be left out. HSE06 often makes so wide a gap too narrow, by a few tenths of an eV or, in the widest, by over 2 eV, so levels may lie further from one edge or both than is given, and one just inside the true gap may be missed. The edges' error also passes into the formation energies of charged states, and of those with a shallow or localised carrier.", "The remaining notes are on the crystal's structure and ground state.", "The crystal lies 39 meV per atom above another structure of this formula, one from the Materials Project in space group Pnma, whose strongest bonds, judged by their lengths, form chains."], "on_the_method": {"known_error": "Twenty donors' levels were 0.15 eV from measured ones on average, but the seven deeper than 0.1 eV were 0.4 off and the worst 1.4; formation energies were 0.5 eV off for Schottky and Frenkel pairs, nearly all in halides, and a like calculation of neutral oxygen vacancies was 0.8 eV off."}}, "run_times": {"this_property": ["Our DFT code, r²SCAN single point (20 atoms, 24 k-points): 18 s on 4 vCPUs (AMD EPYC).", "Our DFT code, r²SCAN single point (20 atoms, 72 k-points): 14 s on 16 vCPUs (AMD EPYC).", "Our DFT code, r²SCAN single point with band energies, 3 runs (20 atoms, 24 k-points): from 9 s (bands at 15 k-points) to 14 s (bands at 45 k-points) on 16 vCPUs (AMD EPYC), summing to 36 s.", "Our DFT code, HSE06 single point with band energies (20 atoms, 24 k-points, bands at 4 k-points): 4.2 min on 32 vCPUs (AMD EPYC).", "Our DFT code, r²SCAN single point with band energies (20 atoms, 40 k-points, bands at 4 k-points): 11 s on 16 vCPUs (AMD EPYC).", "Our DFT code, r²SCAN DFPT Γ-point phonons, permittivity and Born charges with their ground state (20 atoms, 36 k-points, further k-points of its own for the field's response): 2.2 min on 16 vCPUs (AMD EPYC).", "pydefect, finite-size charge corrections, 16 runs: 2 to 4 s each on 4 vCPUs, summing to 45 s.", "Its runs, timed or not, include those on the perfect crystal, and any on an element, but not those behind its hull of competing phases."]}}